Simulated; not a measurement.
{"what": "The least recoil energy that knocks Cl off a surface, as in sputtering and in the ion step of plasma atomic layer etching", "surface": "Ge(100)-(2×1), with one Cl on each dimer atom", "kick": "It's given to the Cl atom, along the outward normal.", "series": "Other records change the material, its ending, the modifier, its coverage, the kicked atoms or the angle.", "method": "Born–Oppenheimer molecular dynamics in plane-wave PAW DFT, with r²SCAN in VASP, a cutoff of 400 eV and no dipole correction. It has a shifted 2×2 mesh, Gaussian smearing of 0.08 eV, whose free energy it follows, and the PAW files Cl, Ge and H.", "search": "The kicked atoms are given one common velocity, and the rest start still, at 0 K. Velocity Verlet moves them on VASP's forces, with no thermostat and a time step that keeps each move under about 0.1 Å. As bonds stretch, the electrons are solved again from spin-polarised starts, and a lower state is taken. A trial near the threshold then goes back to about where that state became the lower. The energy that it still gains is added to the outward motion of the kicked atoms and their ligands. A trial ends once the leading atom has turned back, or has come clear, with whatever it carries, by 2.5 Å more than the covalent radii's sum and at least 4 Å, or by 0.8 Å less once it's over the whole slab and pulled by under 0.2 eV/Å. One that does neither in 1.6 ps or 700 steps, or that nears the slab's next image, counts as not leaving. One that is clear counts as leaving if it has energy to spare. That is its kinetic energy along the normal, less the binding that remains and the numerical drift of the total energy, of which a hot molecule, or one with atoms that weren't kicked, is charged only its rise's share. The binding comes from the slab and the fragment calculated apart, each neutral and as it stands. Kicks are tried until one that takes it off and one that doesn't lie within 6%. That assumes that a stronger kick never does less, which can fail where the atom runs into others or can take them with it. Where that seemed likely, a weaker kick was tried too.", "limits": "This is one site and one direction, and counts only the first flight. What leaves is taken to be neutral, and the electrons stay in their lowest state that was found. Their total spin is free to change, which a real flight may be too quick for, and would then cost more. There are no vibrations, which would spread the threshold, and no spin–orbit coupling, which would lower it for a heavy open-shell atom. It isn't the ion energy at which sputtering begins, since an ion passes on only part of its energy, and that has to be turned outwards.", "check_against_measurements": "Three thresholds in r²SCAN were checked against electron-beam damage. A threshold's largest part is the energy to free an atom, which was checked by 24 elements' cohesive energies, without zero-point or spin–orbit terms. In r²SCAN those are a mean of 0.36 eV (6%) off, and the differences between elements 0.51 eV (25%), of which 94% have the right sign. The three thresholds meet the marks that were set beforehand, but those differences miss theirs, of 20%, so a comparison between elemental solids is rough. Its bonds to other elements weren't checked.", "slab": "Cl₈Ge₅₆H₁₆, over 128 Å². The slab was cut from the bulk crystal, with 7 atomic layers and an H-capped back. The lowest 2 layers and their H are held. Its lattice is r²SCAN+rVV10's, from our DFT code. Its free atoms were relaxed in r²SCAN in VASP, to a largest force of 0.03 eV/Å.", "threshold_in_r²SCAN": {"eV": 3.98, "between_eV": [3.832, 4.043], "found": "where the spare energy vanishes, by interpolation", "the_Cl_leaves_just_above_it_as": "Cl", "ratio_to_the_frozen_removal_energy": 1.13}, "the_kicked_atoms": {"about": "In r²SCAN, before the kick. Bonds are judged by distance, up to 1.25 times the covalent radii's sum, but none is counted between a compound's cations, and only one for an H on a non-metal. Bader's charges scatter by about 0.1 e between like atoms, and divide a bond between the host's own atoms unreliably.", "kicked_mass_Da": 35.5, "depth_of_the_Cl_under_the_highest_atom_Å": 0.0, "bonds_to_the_rest_Å": {"Cl–Ge": [2.16]}, "Bader_charges_e": {"the_kicked_Cl": -0.49, "mean_of_the_atoms_that_hold_it": {"Ge": 0.48}}, "the_slab's_gap_on_these_k_points_eV": 1.35}, "frozen_removal_energy": {"about": "The energy to take the kicked atoms far away with every atom frozen, theirs and the slab's, as single points on the r²SCAN structure. The slab and the free atoms are each neutral, and each the lowest that a few starting spins led to. The other methods start from r²SCAN's electronic states, and only rVV10 has long-range dispersion. Nothing relaxes, so it's more than a desorption energy.", "eV": {"r²SCAN": 3.52, "r²SCAN+rVV10": 3.63, "PBEsol": 3.77, "RPBE": 3.24, "HSE06": 3.5}, "the_methods": "agree that it costs energy", "spread_eV": 0.53, "spread_%_of_r²SCAN's": 15.0, "moments_in_r²SCAN_μB": {"free Cl": 1, "the slab that is left": 1.0}}, "trials_in_r²SCAN": [{"kick_eV": 3.832, "outcome": "Cl comes clear, but would fall back", "after_fs": 210, "steps_calculated": 57, "highest_rise_Å": 2.84, "kinetic_energy_along_the_normal_eV": 0.0, "binding_that_remains_eV": 0.22, "spare_eV": -0.21, "gained_by_changes_of_spin_state_eV": 0.03, "drift_of_the_total_energy_%_of_the_kick": -0.2}, {"kick_eV": 4.043, "outcome": "Cl leaves", "after_fs": 113, "steps_calculated": 36, "highest_rise_Å": 2.74, "kinetic_energy_along_the_normal_eV": 0.34, "binding_that_remains_eV": 0.23, "spare_eV": 0.09, "gained_by_changes_of_spin_state_eV": 0.03, "drift_of_the_total_energy_%_of_the_kick": 0.4}, {"kick_eV": 5.227, "outcome": "Cl leaves", "after_fs": 69, "steps_calculated": 30, "highest_rise_Å": 2.64, "kinetic_energy_along_the_normal_eV": 1.7, "binding_that_remains_eV": 0.23, "spare_eV": 1.45, "gained_by_changes_of_spin_state_eV": 0.05, "drift_of_the_total_energy_%_of_the_kick": 0.5}], "the_slowest_flight_that_left": {"about": "In r²SCAN, after the kick of 4.043 eV. The rise, the kinetic energy and the pull are along the normal, for the centre of mass of the kicked atoms with any ligands that hung on them, less any that have broken away. Their moment is that within the PAW spheres, which hold only part of it.", "columns": ["fs", "rise_Å", "kinetic_energy_eV", "the_cell's_potential_energy_eV", "pull_back_eV_per_Å", "moment_μB"], "rows": [[13.19, 0.58, 2.99, 1.03, 2.43, 0.0], [25.24, 1.02, 1.99, 1.93, 2.05, 0.0], [43.66, 1.54, 1.07, 2.72, 1.47, 0.0], [68.14, 2.05, 0.6, 3.19, 0.65, 0.46], [99.4, 2.55, 0.38, 3.44, 0.27, 0.51]], "hardest_pull_eV_per_Å": 2.43, "at_a_rise_of_Å": 0.58, "as_Cl_comes_clear": {"angle_from_the_normal_deg": 23, "kinetic_energy_of_its_sideways_motion_eV": 0.06, "kinetic_energy_of_the_slab_eV": 0.19, "largest_move_of_an_atom_of_the_slab_Å": 0.48}}, "least_energy_of_a_particle_that_could_give_the_kick": {"about": "By the kinematics of one elastic head-on collision, from the r²SCAN threshold. They hold only for one direct hit from behind the atom, as by an electron that has crossed a thin foil, and aren't thresholds for a plasma's ions.", "an_ion_eV": {"He": 10.9, "Ne": 4.3, "Ar": 3.99, "Kr": 4.76, "Xe": 5.94}, "an_electron_keV": 60.7}, "tests_of_the_method": {"The frozen removal energy in r²SCAN on a Γ-centred 3×3 mesh": {"eV": 3.52, "difference_eV": 0.0, "difference_%": 0.0}}, "structure": {"about": "In Å, with atoms counted from 0.", "cell": [[11.313, 0.0, 0.0], [0.0, 11.313, 0.0], [0.0, 0.0, 25.3]], "symbols": ["Ge", "Ge", "Ge", "Ge", "Ge", "Ge", "Ge", "Ge", "Ge", "Ge", "Ge", "Ge", "Ge", "Ge", "Ge", "Ge", "Ge", "Ge", "Ge", "Ge", "Ge", "Ge", "Ge", "Ge", "Ge", "Ge", "Ge", "Ge", "Ge", "Ge", "Ge", "Ge", "Ge", "Ge", "Ge", "Ge", "Ge", "Ge", "Ge", "Ge", "Ge", "Ge", "Ge", "Ge", "Ge", "Ge", "Ge", "Ge", "Ge", "Ge", "Ge", "Ge", "Ge", "Ge", "Ge", "Ge", "H", "H", "H", "H", "H", "H", "H", "H", "H", "H", "H", "H", "H", "H", "H", "H", "Cl", "Cl", "Cl", "Cl", "Cl", "Cl", "Cl", "Cl"], "positions": [[8.485, 5.657, 2.937], [0.0, 8.485, 2.937], [8.485, 0.0, 2.937], [0.0, 2.828, 2.937], [2.828, 5.657, 2.937], [5.657, 8.485, 2.937], [2.828, 0.0, 2.937], [5.657, 2.828, 2.937], [9.899, 4.243, 4.351], [1.414, 7.071, 4.351], [9.899, 9.899, 4.351], [1.414, 1.414, 4.351], [4.243, 4.243, 4.351], [7.071, 7.071, 4.351], [4.243, 9.899, 4.351], [7.071, 1.414, 4.351], [0.019, 5.638, 5.757], [2.848, 8.466, 5.757], [11.294, 0.02, 5.757], [2.808, 2.848, 5.758], [5.637, 5.676, 5.758], [8.465, 8.505, 5.758], [5.676, 11.294, 5.757], [8.504, 2.809, 5.757], [1.414, 4.243, 7.243], [4.242, 7.071, 7.243], [1.414, 9.9, 7.092], [4.242, 1.414, 7.093], [7.071, 4.243, 7.093], [9.899, 7.071, 7.093], [7.07, 9.9, 7.243], [9.899, 1.414, 7.243], [2.828, 5.657, 8.697], [5.656, 8.485, 8.697], [2.829, 0.0, 8.468], [5.657, 2.828, 8.468], [8.485, 5.656, 8.468], [0.0, 8.485, 8.468], [8.485, 0.001, 8.697], [0.0, 2.828, 8.697], [4.305, 4.181, 10.011], [7.133, 7.009, 10.01], [4.179, 9.961, 10.012], [7.008, 1.476, 10.012], [9.836, 4.304, 10.012], [1.352, 7.133, 10.012], [9.961, 9.838, 10.011], [1.477, 1.352, 10.011], [6.18, 5.135, 11.261], [9.009, 7.962, 11.26], [5.133, 0.523, 11.262], [7.96, 3.352, 11.263], [10.79, 6.179, 11.26], [2.304, 9.008, 11.263], [0.523, 10.791, 11.261], [3.351, 2.306, 11.262], [7.637, 4.809, 2.005], [9.333, 6.505, 2.005], [0.848, 9.333, 2.005], [10.465, 7.637, 2.005], [7.639, 10.467, 2.0], [9.331, 0.846, 2.0], [10.467, 1.982, 2.0], [0.846, 3.674, 2.0], [1.982, 4.81, 2.0], [3.674, 6.503, 2.0], [4.81, 7.639, 2.0], [6.503, 9.331, 2.0], [1.98, 10.465, 2.005], [3.676, 0.848, 2.005], [4.809, 1.98, 2.005], [6.505, 3.676, 2.005], [5.656, 5.659, 13.287], [8.486, 8.482, 13.288], [5.655, 0.003, 13.29], [8.482, 2.834, 13.291], [11.312, 5.66, 13.289], [2.824, 8.49, 13.292], [-0.001, 0.001, 13.288], [2.828, 2.826, 13.289]], "held_atoms": [0, 1, 2, 3, 4, 5, 6, 7, 8, 9, 10, 11, 12, 13, 14, 15, 56, 57, 58, 59, 60, 61, 62, 63, 64, 65, 66, 67, 68, 69, 70, 71], "kicked_atoms": [75], "direction_of_the_kick": [0, 0, 1], "moves_of_over_0.2_Å_by_the_end_of_the_trial_at_4.043_eV": {"Ge 51": [0.07, -0.07, 0.47], "Cl 75": [-0.36, 0.36, 2.74]}}, "run_times": ["r²SCAN relaxation in VASP (80 atoms): 347 s on 32 vCPUs (Intel Xeon).", "single point in VASP (r²SCAN), 7 runs (79 to 80 atoms): 89 to 521 s each on 32 vCPUs (AMD EPYC, Intel Xeon).", "single points of a free atom or molecule in VASP, in several spin states (r²SCAN) (1 atoms): 31 s on 16 vCPUs (AMD EPYC).", "a leg of a r²SCAN trajectory in VASP, 4 runs (80 atoms): 1,380 to 5,201 s each on 32 vCPUs (AMD EPYC).", "single points in VASP (r²SCAN, r²SCAN+rVV10, PBEsol, RPBE), 2 runs (79 to 80 atoms): 145 to 326 s each on 32 vCPUs (AMD EPYC, Intel Xeon).", "single points of a free atom or molecule in VASP, in several spin states (r²SCAN, r²SCAN+rVV10, PBEsol, RPBE) (1 atoms): 41 s on 16 vCPUs (AMD EPYC).", "r²SCAN single point in VASP, with Bader's charges by critic2 (80 atoms): 142 s on 32 vCPUs (AMD EPYC).", "single points in VASP (r²SCAN, HSE06), 2 runs (79 to 80 atoms): 995 to 2,291 s each on 32 vCPUs (AMD EPYC).", "single points of a free atom or molecule in VASP, in several spin states (r²SCAN, HSE06) (1 atoms): 42 s on 16 vCPUs (Intel Xeon)."]}